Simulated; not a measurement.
{"formula": "YAl8", "space_group": "Pnma", "property": "relaxed structure and formation energy", "method": {"name": "r²SCAN", "program": "dft", "known_error": "On alloys and other crystals with few anions or none in our tests, it missed measured formation enthalpies by 0.05 eV per atom and volumes by 1.5% on average. Its competing phases and elements may have used any of our builds. Put on one zero, their energies agreed within 0.13 meV per atom in nine of ten, but about one magnetic run in fifty ended in another state."}, "notes": ["A learned potential took the relaxation's first steps, and DFT finished it. No distortion of lower symmetry was looked for, except any that an order of spins or orbitals brings, so the crystal may be unstable against one.", "The hull is built from a list of measured and predicted phases of these elements, in the same method. Most of those were relaxed by a learned potential and then loosely by DFT, which in a few left the potential's cell as it was.", "In our tests the cohesive energies of 22 transition metals missed by 0.4 eV per atom on average, and a compound carries its elements' errors in proportion.", "The states at the Fermi level are averaged over about 0.1 eV.", "A label such as Y1 counts that element's sites, in the structure's order.", "The formation energy is relative to hcp Y (ferromagnetic in r²SCAN, unlike the real metal; the moments lower that metal by about 40 meV per Y atom) and fcc Al.", "Our list of phases has no other structure of this formula, so none was compared."], "values": {"formation_energy_eV_per_atom": -0.132, "energy_above_hull_meV_per_atom": 76, "cohesive_energy_eV_per_atom": 3.78, "band_gap_eV": 0.0, "states_at_fermi_level_per_eV_per_atom": 0.37, "unenhanced_sommerfeld_coefficient_mJ_per_K2_per_mol_of_atoms": 0.87, "density_g_per_cm3": 3.11, "volume_Å3_per_atom": 18.06, "magnetic_order": "none", "dimensions_of_bonding": 3, "is_polar": false, "nearest_neighbours_Å": {"Al–Al": 2.58, "Y–Al": 2.98}, "neighbours": {"Y1 and Y2": "15 Al at 2.98 to 3.47 Å", "Al1, Al9 and Al14": "10 Al at 2.64 to 3.11 Å and 2 Y at 3.14 to 3.24 Å", "Al2 and Al15": "8 Al at 2.60 to 2.98 Å and 3 Y at 3.29 to 3.47 Å [more Al from 3.40 Å]", "Al3": "9 Al at 2.62 to 3.14 Å and 3 Y (2 at 3.06 and 1 at 3.37 Å) [distorted cuboctahedron]", "Al4": "9 Al at 2.59 to 2.90 Å and 1 Y at 3.08 Å", "Al5 and Al6": "10 Al at 2.72 to 2.93 Å and 1 Y at 3.18 Å", "Al7": "8 Al at 2.60 to 2.94 Å and 2 Y at 3.05 Å", "Al8": "9 Al (4 at 2.58 to 2.75 and 5 at 3.09 to 3.40 Å) and 3 Y (2 at 3.17 and 1 at 3.42 Å)", "Al10": "10 Al at 2.74 to 3.09 Å and 2 Y at 3.17 and 3.32 Å", "Al11": "9 Al at 2.75 to 2.99 Å and 3 Y (2 at 3.28 and 1 at 3.41 Å) [cuboctahedron]", "Al12": "7 Al at 2.58 to 2.74 Å and 2 Y at 2.98 Å", "Al13": "10 Al at 2.59 to 2.90 Å", "Al16": "12 Al at 2.63 to 3.00 Å [cuboctahedron]"}, "lowest_mixture_of_other_formulas": [{"formula": "Al", "share_of_atoms": 0.556}, {"formula": "YAl3", "space_group": "P6_3/mmc", "share_of_atoms": 0.444, "formation_energy_eV_per_atom": -0.468, "structure_is_from": "the Materials Project"}], "energy_above_that_mixture_meV_per_atom": 76}, "structure": {"cell": {"a": 11.709, "b": 4.091, "c": 27.145}, "sites": [["Y", "4c", 0.022, 0.25, 0.2015], ["Y", "4c", 0.3998, 0.25, 0.9022], ["Al", "4c", 0.002, 0.25, 0.8855], ["Al", "4c", 0.0578, 0.25, 0.706], ["Al", "4c", 0.1171, 0.25, 0.3186], ["Al", "4c", 0.1596, 0.25, 0.5794], ["Al", "4c", 0.1654, 0.25, 0.9611], ["Al", "4c", 0.1756, 0.25, 0.1049], ["Al", "4c", 0.1793, 0.25, 0.4784], ["Al", "4c", 0.1794, 0.25, 0.8198], ["Al", "4c", 0.2783, 0.25, 0.6679], ["Al", "4c", 0.2946, 0.25, 0.2353], ["Al", "4c", 0.3163, 0.25, 0.3875], ["Al", "4c", 0.3507, 0.25, 0.7598], ["Al", "4c", 0.3568, 0.25, 0.5361], ["Al", "4c", 0.4078, 0.25, 0.1361], ["Al", "4c", 0.4503, 0.25, 0.028], ["Al", "4c", 0.4954, 0.25, 0.4596]], "relaxed_in": "r²SCAN", "before_relaxation": {"source": "a calculated one from the Open Quantum Materials Database", "space_group": "Pnma", "cell": {"a": 11.838, "b": 4.095, "c": 27.417}, "sites": [["Y", "4c", 0.0218, 0.25, 0.2017], ["Y", "4c", 0.4014, 0.25, 0.902], ["Al", "4c", 0.0028, 0.25, 0.885], ["Al", "4c", 0.0598, 0.25, 0.7073], ["Al", "4c", 0.1125, 0.25, 0.3188], ["Al", "4c", 0.1601, 0.25, 0.5794], ["Al", "4c", 0.1691, 0.25, 0.9596], ["Al", "4c", 0.1752, 0.25, 0.1052], ["Al", "4c", 0.1774, 0.25, 0.4781], ["Al", "4c", 0.177, 0.25, 0.818], ["Al", "4c", 0.2794, 0.25, 0.6687], ["Al", "4c", 0.2946, 0.25, 0.2366], ["Al", "4c", 0.3134, 0.25, 0.3858], ["Al", "4c", 0.3522, 0.25, 0.7603], ["Al", "4c", 0.3559, 0.25, 0.5357], ["Al", "4c", 0.4069, 0.25, 0.1363], ["Al", "4c", 0.4496, 0.25, 0.0281], ["Al", "4c", 0.494, 0.25, 0.4592]]}}, "notes_on_the_results": {"notes": ["No moments survive from a start with parallel spins."]}, "run_times": {"relaxation_and_ground_state": ["The learned potential PET-MAD, first guess at the structure, which DFT may not use (72 atoms): 14 s on 4 vCPUs (AMD EPYC).", "r²SCAN single point, 4 runs (72 atoms): from 22 s (10 k-points, spin-polarised) to 35 s (28 k-points, spin-polarised, light settings) on 16 vCPUs, summing to 1.7 min.", "r²SCAN relaxation (72 atoms, 36 k-points, 6 steps): 26 s on 16 vCPUs (AMD EPYC).", "r²SCAN single point with band energies (72 atoms, 42 k-points, bands at 60 k-points): 40 s on 16 vCPUs (AMD EPYC).", "Together these used 46 vCPU-minutes."]}}